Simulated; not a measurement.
{"formula": "HgZnS2", "space_group": "Cm", "property": "point defect", "of": {"defect": "La on Hg's site", "site": ["Hg", "2a", 0.2428, 0, 0.7271]}, "method": {"name": "HSE06 supercell at one k-point, with the atoms held where r²SCAN left them after a search in PBEsol, and corrected for its size", "program": "VASP 6.6.1, with our DFT code for the band gap and the permittivities, and pydefect 0.10.1 for the correction"}, "notes": ["Only the nearest neighbours are listed, so longer bonds may be left out.", "A shallow level's depth isn't the hybrid's own, since the model takes its mass and permittivity from the study in r²SCAN."], "caution": "Some of these results are doubtful; see the notes after them.", "values": {"host_band_gap_eV": 1.52, "stable_charges": [1, 0], "transition_levels": [{"charges": "+1/0", "above_valence_band_eV": 1.52, "below_conduction_band_eV": 0.0, "kind": "shallow donor"}]}, "structure": {"cell": {"a": 13.21, "b": 3.96, "c": 6.98, "beta": 99.4}, "sites": [["Hg", "2a", 0, 0, 0], ["Hg", "2a", 0.2428, 0, 0.7271], ["Zn", "2a", 0.4916, 0, 0.4785], ["Zn", "2a", 0.7483, 0, 0.2392], ["S", "2a", 0.1968, 0, 0.0686], ["S", "2a", 0.4386, 0, 0.7799], ["S", "2a", 0.6703, 0, 0.5165], ["S", "2a", 0.9279, 0, 0.317]], "relaxed_in": "r²SCAN", "starting_structure": "a calculated one from the Alexandria database"}, "ground_state": {"method": "r²SCAN", "program": "our DFT code", "energy_above_hull_meV_per_atom": 29, "magnetic_order": "none"}, "notes_on_the_results": {"notes": ["Charges from +1 to −1 were calculated, in a supercell of 48 atoms whose images lie 10.6 Å apart. There, at one mean-value k-point, away from Γ, VASP relaxed ten defect structures with PBEsol, and then, with r²SCAN, the best at each charge that the defect held. A relaxation stops, often at its first step in the second functional, once it is predicted to gain under 4 meV more in the first or 8 meV in the second, and that gain is counted. One that runs out of steps may have up to 50 meV left. The size correction (after Kumagai and Oba) uses a static permittivity of 12.5 to 16.0 by axis. Of two sites it is on the one that is lowest at a charge of +1, by 0.02 eV in PBEsol. Its other charges were started only there, and on another site its levels may differ.", "VASP then ran HSE06 on two of the defect's structures and on the perfect cell, with the atoms held. Those are the states that were stable in r²SCAN or might become so, with any other spin that lay lowest in PBEsol but that neither of the two could hold, and the hybrid hasn't tested any other charge. The valence-band top is the perfect cell's highest level, moved by r²SCAN's step from its k-point to the true top, and the gap of 1.5 eV is HSE06's by our DFT code. These values leave out spin–orbit coupling, which hardly changes the ground state's gap.", "As the Fermi level rises through the gap, the defect's charge goes from +1 to 0. (+1/0) is shallow: no deeper state of its electron was found, and a hydrogen-like model with a calculated band mass of 0.13 free-electron masses binds it by under 0.01 eV. No negative state was found to be stable in the gap.", "Counting from the valence-band top, the study from r²SCAN's energies, in the same gap, has (+1/0) shallow, under 0.01 eV from the conduction-band bottom by a hydrogen-like model.", "At a charge of +1, it has 4 S at 2.74 Å, where Hg had 4 S at 2.56 Å.", "In HSE06 some of the charge is in a band at a charge of 0, so that state is left out.", "Where La has a partly filled d or f shell, its levels are less sure, since its structures and spins come from semilocal functionals, and a hybrid too can misplace such a shell. At a charge of −1 the extra electrons spread widely from each of the search's usual starting structures that settled in PBEsol, whose conduction band lies too low. So three distorted starting structures were relaxed again at a k-point where that band lies 0.49 eV higher. The lowest structure that kept those electrons localised gave no such state back at the usual k-point, with its atoms held. A DX centre isn't ruled out.", "These further numbers aren't settled. A state at a charge of 0 isn't counted, since some of the charge is in a band. If it is counted, then by HSE06's own states, at +1 and 0, (+1/0) lies 0.77 eV inside the conduction band. The energy of so spread an electron depends on the cell. At its one k-point, the perfect crystal's lowest empty level lies 0.97 eV above the conduction-band bottom, and the electron gains up to 0.12 eV by exchange with itself.", "The remaining notes are on the crystal's structure and ground state.", "Without spin–orbit coupling, a narrow gap in r²SCAN of a compound of Sb, Te, Hg or Tl can be too wide as well as too narrow."], "on_the_method": {"known_error": "Twenty donors' levels were 0.13 eV from measured ones on average, but the eight deeper than 0.1 eV were 0.3 off and the worst 1.2."}}, "run_times": {"this_property": ["Our DFT code, r²SCAN single point (8 atoms, 60 k-points): 12 s on 4 vCPUs (Intel Xeon).", "Our DFT code, HSE06 single point (8 atoms, 80 k-points): 56 s on 16 vCPUs (Intel Xeon).", "Our DFT code, r²SCAN single point with band energies (8 atoms, 135 k-points, bands at 4 k-points): 21 s on 4 vCPUs (Intel Xeon).", "Our DFT code, r²SCAN DFPT Γ-point phonons, permittivity and Born charges with their ground state (8 atoms, 128 k-points, further k-points of its own for the field's response): 67 s on 16 vCPUs (AMD EPYC).", "pydefect, finite-size charge corrections, 11 runs: 2 to 4 s each on 4 vCPUs, summing to 24 s.", "Its runs, timed or not, include those on the perfect crystal, and the semilocal search for the defect's structures."]}}